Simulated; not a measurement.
{"formula": "CdAl2Se2S2", "space_group": "C2", "property": "band gap", "method": {"name": "HSE06, without phonons or spin–orbit coupling, but for the values that name the coupling", "program": "dft", "known_error": "In our tests on 150 semiconductors to which it gave 1 to 4 eV, HSE06 missed the measured gap by 0.3 eV on average, and was up to about 1 eV too narrow in ionic ones."}, "notes": ["Coordinates of k are in the reciprocal axes of the conventional cell."], "values": {"band_gap_eV": 3.34, "gap_type": "indirect", "valence_top_at": "zone-boundary point k = (0, 0, 0.5)", "conduction_bottom_at": "Γ", "least_direct_gap_eV": 3.41, "least_direct_gap_at": "Γ", "band_gap_with_spin_orbit_eV": 3.33}, "structure": {"cell": {"a": 7.986, "b": 10.451, "c": 5.659, "beta": 133.74}, "sites": [["Cd", "2a", 0, 0, 0], ["Al", "2a", 0, 0.5003, 0], ["Al", "2b", 0, 0.7408, 0.5], ["Se", "4c", 0.2263, 0.359, 0.4625], ["S", "4c", 0.2148, 0.6293, 0.9739]], "relaxed_in": "r²SCAN", "starting_structure": "a calculated one from the Open Quantum Materials Database"}, "ground_state": {"method": "r²SCAN", "program": "dft", "energy_above_hull_meV_per_atom": 4, "band_gap_eV": 2.85, "magnetic_order": "none"}, "notes_on_the_results": {"notes": ["The gap with spin–orbit coupling is HSE06's, less the 0.01 eV that the coupling takes from the gap in r²SCAN on this structure."]}, "run_times": {"this_property": ["HSE06 single point with band energies (7 atoms, 60 k-points, bands at 6 k-points): 20 s on 16 vCPUs (Intel Xeon).", "r²SCAN+SOC single point with band energies (7 atoms, 60 k-points, with a search for the band edges over many further k-points): 33 s on 16 vCPUs (Intel Xeon).", "Together these used 14 vCPU-minutes.", "Of these, the runs added for a study of the band edges with spin–orbit coupling (methods run: r²SCAN+SOC) used 8.8 vCPU-minutes.", "A calculation may also rest on runs that weren't added for it."]}}